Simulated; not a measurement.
{"formula": "Ra3Fe2AmO9", "space_group": "P-3m1", "property": "magnetic ground state among collinear orders", "method": {"name": "r²SCAN+U (U = 2.5 eV on Fe)", "program": "dft", "known_error": "On oxides and halides with a U in our tests, it told rightly whether a magnet has a net moment or is an antiferromagnet in 158 of 184, missed measured ordered moments by 0.3 μB on average, and gave an order to 10 of 11 that really have none."}, "notes": ["The moments are spins alone, and a site's is that within a sphere whose radius is about 0.4 of its atom's shortest bond.", "A label such as O2 counts that element's sites, in the structure's order.", "The values with spin–orbit coupling rest on a further run, with no atom moved and the spins started along c. All the others leave it out.", "Nearly all the compounds of Am and Ra from which the hull is built are copies of like elements' compounds, so a missing competing phase is likelier than usual.", "A partly filled 5f shell has several states in r²SCAN, and a calculation can end in one that is up to 0.1 eV per atom above the lowest, with another gap and another ranking of the magnetic orders. In our tests against measurement, r²SCAN bound trivalent americium too weakly, by about 0.8 eV for each Am atom, and tetravalent by 0.4. So it can make americium divalent where it really isn't.", "The moments on americium are the spins alone, without the orbital moment. In trivalent americium, the usual kind, the orbital moment cancels the spin, so americium may really have no moment.", "The fillings of the 5f orbitals in these states weren't compared, so some of the difference between them may not be a coupling of the spins.", "r²SCAN puts the filled 5f levels of americium too high and the empty ones too low, so the real gap may be much wider than r²SCAN's, as it was by 1.5 to 2 eV in our tests of three dioxides."], "caution": "Some of these results are doubtful; see the notes after them.", "structure": {"cell": {"a": 5.875, "c": 7.233}, "sites": [["Ra", "1a", 0, 0, 0], ["Ra", "2d", "1/3", "2/3", 0.3253], ["Fe", "2d", "1/3", "2/3", 0.8568], ["Am", "1b", 0, 0, 0.5], ["O", "3e", 0.5, 0, 0], ["O", "6i", 0.1674, 0.8326, 0.6676]], "relaxed_in": "r²SCAN+U (U = 2.5 eV on Fe)", "starting_structure": "a guess, made by putting other elements into another crystal's structure, with its cell estimated from like compounds, by learned potentials and a fit to DFT's volumes"}, "values": {"magnetic_order": "antiferromagnetic", "kind_of_order_is_decided_in_this_method": true, "net_moment_μB_per_formula_unit": 0.0, "site_moments_μB": {"Fe": [3.85, -3.85], "Am": [3.52, -3.52], "O2": [0.08, -0.08]}, "with_spin_orbit": {"sizes_of_spin_moments_μB": {"Fe": 3.85, "Am": 3.23}}, "without_it_on_the_same_k_points": {"sizes_of_spin_moments_μB": {"Fe": 3.85, "Am": 3.52}}, "list_of_orders": [{"order": "the ground state's order (spins opposed in all of the Fe–Fe pairs at 3.97 Å and none of the Am–Fe pairs at 4.26 Å)", "energy_meV_per_magnetic_atom": -109}, {"order": "spins opposed in all of the Fe–Fe pairs at 3.97 Å and half of the Am–Fe pairs at 4.26 Å", "energy_meV_per_magnetic_atom": -48}, {"order": "spins opposed in 1/3 of the Fe–Fe pairs at 3.97 Å and 1/3 of the Am–Fe pairs at 4.26 Å", "energy_meV_per_magnetic_atom": -8.1}, {"order": "parallel spins", "energy_meV_per_magnetic_atom": 0}, {"order": "spins opposed in all of the Fe–Fe pairs at 3.97 Å and all of the Am–Fe pairs at 4.26 Å", "energy_meV_per_magnetic_atom": 8.9}, {"order": "Am opposed to Fe (spins opposed in none of the Fe–Fe pairs at 3.97 Å and all of the Am–Fe pairs at 4.26 Å)", "energy_meV_per_magnetic_atom": 144}]}, "ground_state": {"method": "r²SCAN+U", "program": "dft", "energy_above_hull_meV_per_atom": 31}, "notes_on_the_results": {"notes": ["By their coarse meshes of k-points, the list's energies can be several meV off.", "Spins are opposed in all of the Fe–Fe pairs at 3.97 Å and in none of the Am–Fe pairs at 4.26 Å. The spins form (001) layers 2.1 to 2.6 Å apart, three up and three down. The pairs that O bridges at over 140° are Fe–O–Fe at 3.97 Å (180°), all opposed; and Am–O–Fe at 4.26 Å (176°), all parallel.", "This is the lowest state found from 18 collinear starts. The list's distances and energies, per Fe or Am atom, are from rougher runs with fewer k-points, on one structure close to the final one. With the two compared states relaxed and with the full k-points, this state lies 69 meV per Fe or Am atom below parallel spins. The list leaves out further states, from +73 up. In the list, the states at 0 and +144 are metals.", "The electrons with a U may settle in several states, and this is the lowest that a search found in this cell.", "The ground state's band edges weren't searched for again with spin–orbit coupling, so its gap with that may be too wide."]}}